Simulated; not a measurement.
{"formula": "Sr5ZrTi4O15", "space_group": "Cmmm", "property": "Bader charges", "method": {"name": "r²SCAN, with Bader's analysis of the density", "program": "our DFT code", "known_error": "In our tests on over 100 crystals, our DFT code's and VASP's mean charges of an element differed by 0.01 e in the median, and by about 0.3 e at most, in perchlorates, where our DFT code's match a calculation with all the electrons."}, "notes": ["Sites are numbered by element in the order of the structure's list, and are given only where an element's atoms differ by 0.05 e or more.", "A Bader charge is not an oxidation state: in a salt it's usually smaller, and in an alloy it also counts how the atoms share the space.", "Our own script averages the atoms' charges, and gives any maximum of the density on a bond between two like atoms of a non-metal or metalloid to those atoms.", "The remaining notes are on the crystal's structure and ground state.", "The gap in r²SCAN is typically 20 to 30% too narrow, by our tests."], "caution": "The crystal's structure or ground state is in some doubt; see the notes after the results.", "values": {"mean_charges_e": {"Sr": 1.63, "Zr": 2.63, "Ti": 2.34, "O": -1.34}, "charges_of_unlike_sites_e": {"O1": -1.41, "O2": -1.32, "O3": -1.34, "O4": -1.34, "O5": -1.37, "O6": -1.33}, "mean_basin_volumes_Å3": {"Sr": 15.9, "Zr": 9.3, "Ti": 6.7, "O": 12.9}}, "structure": {"cell": {"a": 5.585, "b": 27.942, "c": 3.973}, "sites": [["Sr", "2a", 0, 0, 0], ["Sr", "4i", 0, 0.2008, 0], ["Sr", "4i", 0, 0.3952, 0], ["Zr", "2c", 0.5, 0, 0.5], ["Ti", "4j", 0, 0.1025, 0.5], ["Ti", "4j", 0, 0.2989, 0.5], ["O", "2b", 0.5, 0, 0], ["O", "4f", 0.25, 0.25, 0.5], ["O", "4i", 0, 0.104, 0], ["O", "4i", 0, 0.299, 0], ["O", "8q", 0.2395, 0.0528, 0.5], ["O", "8q", 0.247, 0.3484, 0.5]], "relaxed_in": "r²SCAN", "starting_structure": "a calculated one from the Materials Project"}, "ground_state": {"method": "r²SCAN", "program": "our DFT code", "energy_above_hull_meV_per_atom": 22, "magnetic_order": "none"}, "notes_on_the_results": {"notes": ["The remaining notes are on the crystal's structure and ground state.", "Another structure of this formula, one from the Materials Project in space group R-3m, lies 7 meV per atom below the crystal."]}, "run_times": {"this_property": ["Our DFT code, r²SCAN single point with Bader charges (25 atoms, 120 k-points): 43 s on 4 vCPUs (AMD EPYC)."]}}